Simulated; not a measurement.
{"conductor": "TiC (rock salt)", "boundary": "Σ3 (111)[1-10] symmetric tilt boundary", "disorientation_deg": 60.0, "series": ["The resistance of grain boundaries in TiC (rock salt): symmetric tilt about [1-10]", "The resistance of grain boundaries in TiC (rock salt): symmetric tilt about [11-2]", "The resistance of grain boundaries in TiC (rock salt): twist on (111)", "The resistance of grain boundaries in TiC (rock salt): the misorientation of the (111) twin, on other planes through [1-10]", "The resistance of the Σ3 (111)[1-10] symmetric tilt boundary in cubic conductors"], "method": "Landauer transmission at zero bias between two semi-infinite perfect crystals, from plane-wave PAW DFT in our DFT code, in r²SCAN, PBEsol and LAK (the meta-GGA of Lebeda, Aschebrock and Kümmel), all on one structure. The junction's potential comes from a slab of 55 atoms, with about 25 Å or more of each crystal, k-points that span 57 Å or more, Fermi–Dirac occupations at 300 K and no search for lower electronic states. Each crystal's potential comes from a bulk run of its own. The plane waves fade out smoothly around 390 eV in r²SCAN, 390 eV in PBEsol and 570 eV in LAK. The conductance per area, G, is averaged over the electrons' energies at 300 K, with the atoms at rest, and is summed over 494 inequivalent k-points in r²SCAN, which the program refined. With G₁ and G₂ the perfect crystals' ballistic conductances, the specific resistance is 1/G − (1/G₁ + 1/G₂)/2, a formula that takes the arriving electrons' directions to be randomised. 1 fΩ m² is 10⁻¹⁵ Ω m². In r²SCAN, PBEsol and LAK we left out the program's second self-consistent run, at 300 K and on refined k-points.", "structure_found_by": "The clean boundary is flat, ordered and at 0 K. 597 trials on interatomic potentials, ranked by the learned potential PET-MAD, proposed its forms, at the crystal's own composition. r²SCAN relaxed the best in a periodic bicrystal, whose boundaries are about 12 Å apart, and this is the lowest that ended soundly, or the simplest that ties with it. It was then set between two perfect crystals at r²SCAN's lattice, which were held at the offset of that bicrystal's grains, and r²SCAN relaxed the 19 Å between them again, in a slab with about 7 Å or more of each.", "tests": "On 15 ordered grain boundaries in 11 conductors, 25 Å of each crystal in the slab changed the resistance by at most 0.5%. Relaxing a region about 10 Å thicker around each of those boundaries changed its resistance by at most 2%. As a second code, SIESTA with TBtrans repeated 200 of our smaller ordered boundaries in PBEsol, on the same structures and by the same formula. Of those, 95 had a guest, and 183 were drawn at random. It gave no result on 2 more. Our DFT code's whole resistance differed from SIESTA's by a median 1.3%, and by at most 20%.", "lab_check": "We found no usable measurement of the resistance of a boundary or fault in such a compound. On elemental metals' clean boundaries this method missed its lab check, as in earlier studies, since real polycrystals resisted up to several times as much.", "results": {"r²SCAN": {"specific_resistance_fOhm_m2": 4.45, "conductance_per_fOhm_m2": 0.1343, "perfect_crystal's_ballistic_conductance_per_fOhm_m2": 0.334, "percent_of_channels_reflected": 59.7, "program's_estimate_of_the_k_sum's_error_in_the_conductance_percent": 0.7}, "PBEsol": {"specific_resistance_fOhm_m2": 5.07, "conductance_per_fOhm_m2": 0.1234, "perfect_crystal's_ballistic_conductance_per_fOhm_m2": 0.33, "percent_of_channels_reflected": 62.6, "program's_estimate_of_the_k_sum's_error_in_the_conductance_percent": 0.7}, "LAK": {"specific_resistance_fOhm_m2": 4.27, "conductance_per_fOhm_m2": 0.1383, "perfect_crystal's_ballistic_conductance_per_fOhm_m2": 0.337, "percent_of_channels_reflected": 59.0, "program's_estimate_of_the_k_sum's_error_in_the_conductance_percent": 0.7}}, "range_across_methods_as_percent_of_their_mean": 17.5, "resistivity_that_one_such_boundary_across_a_line_every_10_nm_would_add_uOhm_cm": {"r²SCAN": 44.5, "PBEsol": 50.7, "LAK": 42.7}, "copper_calculated_likewise": {"boundary": "Σ5 (210)[001] symmetric tilt boundary", "specific_resistance_fOhm_m2": {"r²SCAN": 0.142, "PBEsol": 0.14, "LAK": 0.146}, "this_boundary's_over_that": {"r²SCAN": 31, "PBEsol": 36, "LAK": 29}}, "the_boundary": {"about": "In r²SCAN, for the clean boundary in the periodic bicrystal. A bond joins unlike atoms within 2.7 Å. An atom is disturbed if its neighbours lie, as a root mean square, over a tenth of the shortest bond from their places in either grain.", "lattice_constants_A": [4.328, 4.328, 4.328], "energy_J_m2": 1.015, "excess_volume_A3_per_A2": -0.02, "repeat's_area_A2": 8.1, "the_boundary's_plane_is": "a mirror", "disturbed_atoms_per_nm2": 37.0, "net_bonds_missing_per_nm2": 0.0, "shortest_distances_A": {"bicrystal": {"C–C": 2.54, "C–Ti": 2.15, "Ti–Ti": 3.05}, "bulk": {"C–C": 3.06, "C–Ti": 2.16, "Ti–Ti": 3.06}}}, "its_electrons": {"method": "r²SCAN", "percent_reflected_at_0.15_eV_below_the_Fermi_level_at_it_and_0.15_eV_above": [58, 60, 60], "least_and_most_Bader_charge_e": {"between_the_crystals": {"C": [-1.79, -1.77], "Ti": [1.74, 1.79]}, "in_the_lower_crystal": {"C": -1.79, "Ti": 1.79}}}, "structure": {"repeat_in_the_plane_A": [[3.0601, 0.0, 0.0], [1.53, 2.6501, 0.0]], "lower_crystal": {"fills_the_heights_below_A": 3.113, "vectors_A": [[1.53, -2.6501, 0.0], [3.0601, 0.0, 0.0], [1.53, -0.8834, 2.4985]], "atoms_A": [["Ti", 0.0, 0.0, 2.488], ["C", 0.0, 0.0, 6.236]]}, "atoms_between_A": [["C", 1.53, 0.883, 3.729], ["Ti", 3.06, 1.767, 4.989], ["C", 0.0, 0.0, 6.226], ["Ti", 1.53, 0.883, 7.486], ["C", 3.06, 1.767, 8.722], ["Ti", 0.0, 0.0, 9.977], ["C", 1.53, 0.883, 11.202], ["Ti", 3.06, 1.767, 12.472], ["C", 1.53, 0.883, 13.741], ["Ti", 0.0, 0.0, 14.967], ["C", 3.06, 1.767, 16.222], ["Ti", 1.53, 0.883, 17.458], ["C", 0.0, 0.0, 18.717], ["Ti", 3.06, 1.767, 19.955], ["C", 1.53, 0.883, 21.215]], "upper_crystal": {"fills_the_heights_above_A": 21.831, "vectors_A": [[-1.53, 2.6501, 0.0], [-3.0601, 0.0, 0.0], [-1.53, 0.8834, 2.4985]], "atoms_A": [["Ti", 0.0, 0.0, 14.96], ["C", 0.0, 0.0, 18.708]]}}, "run_times": ["r²SCAN relaxation between two leads, in our DFT code (27 atoms): 14 s on 16 vCPUs (Intel Xeon 6975P-C).", "r²SCAN transmission in our DFT code (55 atoms): 140 s on 16 vCPUs (Intel Xeon 6975P-C).", "PBEsol transmission in our DFT code (55 atoms): 124 s on 16 vCPUs (Intel Xeon 6975P-C).", "LAK transmission in our DFT code (55 atoms): 179 s on 16 vCPUs (Intel Xeon 6975P-C)."]}